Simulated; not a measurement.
{"formula": "CrNi2", "space_group": "C2/m", "property": "relaxed structure and formation energy", "method": {"name": "r²SCAN", "program": "dft", "known_error": "On magnetic metals in our tests, it missed measured formation enthalpies by 0.08 eV per atom and volumes by 2% on average. Its competing phases and elements may have used any of our builds. Put on one zero, their energies agreed within 0.13 meV per atom in nine of ten, but about one magnetic run in fifty ended in another state."}, "notes": ["A learned potential took the relaxation's first steps, and DFT finished it. No distortion of lower symmetry was looked for, except any that an order of spins or orbitals brings, so the crystal may be unstable against one.", "The hull is built from a list of measured and predicted phases of these elements, in the same method. Most of those were relaxed by a learned potential and then loosely by DFT, which in a few left the potential's cell as it was.", "In our tests the cohesive energies of 22 transition metals missed by 0.4 eV per atom on average, and a compound carries its elements' errors in proportion.", "The states at the Fermi level are averaged over about 0.1 eV.", "A label such as Ni1 counts that element's sites, in the structure's order.", "The formation energy is relative to antiferromagnetic bcc Cr and ferromagnetic fcc Ni.", "r²SCAN puts the magnetic metals Cr, Fe and Co too low in energy beside many of their compounds, so one that has been made can seem unstable, most of all where that element is among its competing phases. In our tests, the formation energies of CoSb, Co₂P, Zr₂Co, HfCo₂, FeGe, FeSi and Cr₃Si lay about 0.1 to 0.2 eV per atom above measured ones, but those of Pt's alloys with Cr or Fe (CrPt₃, FePt, FePt₃ and Fe₃Pt) lay about as far below.", "r²SCAN can give a metal moments that are too large, or that the real one lacks, and can choose the wrong order.", "r²SCAN's large moments on Cr made several metals' volumes over 5% too large in our tests."], "caution": "Some of these results are doubtful; see the notes after them.", "values": {"formation_energy_eV_per_atom": 0.06, "energy_above_hull_meV_per_atom": 60, "cohesive_energy_eV_per_atom": 4.2, "band_gap_eV": 0.0, "states_at_fermi_level_per_eV_per_atom": 1.13, "unenhanced_sommerfeld_coefficient_mJ_per_K2_per_mol_of_atoms": 2.67, "density_g_per_cm3": 8.36, "volume_Å3_per_atom": 11.22, "magnetic_order": "ferrimagnetic", "kind_of_order_is_decided_in_this_method": false, "net_moment_μB_per_formula_unit": 0.38, "dimensions_of_bonding": 3, "is_polar": false, "nearest_neighbours_Å": {"Ni–Ni": 2.47, "Cr–Ni": 2.5}, "neighbours": {"Cr": "9 Ni at 2.50 to 2.55 Å and 3 Cr (2 at 2.51 and 1 at 2.56 Å) [anticuboctahedron]", "Ni1": "7 Ni (4 at 2.49, 2 at 2.51 and 1 at 2.52 Å) and 5 Cr (1 at 2.51, 2 at 2.52 and 2 at 2.55 Å) [anticuboctahedron]", "Ni2": "8 Ni at 2.47 to 2.57 Å and 4 Cr (2 at 2.50 and 2 at 2.51 Å) [anticuboctahedron]"}, "lowest_mixture_of_other_formulas": [{"formula": "Ni", "share_of_atoms": 0.667}, {"formula": "Cr", "share_of_atoms": 0.333}], "energy_above_that_mixture_meV_per_atom": 60}, "structure": {"cell": {"a": 9.286, "b": 2.508, "c": 5.992, "beta": 105.27}, "sites": [["Cr", "4i", 0.0251, 0, 0.3002], ["Ni", "4i", 0.3032, 0, 0.3613], ["Ni", "4i", 0.3579, 0, 0.9706]], "relaxed_in": "r²SCAN", "before_relaxation": {"source": "a calculated one from the Alexandria database", "space_group": "C2/m", "cell": {"a": 9.268, "b": 2.494, "c": 5.909, "beta": 104.62}, "sites": [["Cr", "4i", 0.0241, 0, 0.3091], ["Ni", "4i", 0.306, 0, 0.3634], ["Ni", "4i", 0.3627, 0, 0.9698]]}}, "notes_on_the_results": {"notes": ["Another structure of this formula, one from the Materials Project in space group Immm, lies 48 meV per atom below the crystal. That structure has a formation energy of 0.012 eV per atom and 11.1 Å³ per atom, and is listed with 3 atoms in its primitive cell. On its own mesh of k-points, that structure's gap is zero in r²SCAN.", "The magnetic order is undecided, since the lowest states are too close to rank with confidence.", "In its magnetic order, a distortion shifts atoms by up to 0.02 Å, which is averaged out in the structure that is given."]}, "run_times": {"relaxation_and_ground_state": ["The learned potential PET-OMat, first guess at the structure, which DFT may not use (6 atoms): 7 s on 4 vCPUs (Intel Xeon).", "r²SCAN single point, 14 runs (6 atoms): from 5 s (144 k-points, spin-polarised) to 32 s (768 k-points, spin-polarised, light settings) on 4 vCPUs (AMD EPYC), summing to 3.5 min.", "r²SCAN single point, 40 runs (spin-polarised): from 7 s (6 atoms, 750 k-points, light settings) to 97 s (12 atoms, 384 k-points, light settings) on 16 vCPUs, summing to 16 min.", "r²SCAN relaxation, 10 runs (spin-polarised): from 16 s (6 atoms, 648 k-points, 6 steps) to 1.9 min (6 atoms, 648 k-points, 19 steps) on 16 vCPUs, summing to 6.0 min.", "r²SCAN single point (12 atoms, 432 k-points, spin-polarised, light settings): 10 min on 16 vCPUs (Intel Xeon).", "r²SCAN single point with band energies, 3 runs (12 atoms, 700 k-points, spin-polarised): from 84 s (bands at 289 k-points) to 1.9 min (bands at 290 k-points) on 16 vCPUs (Intel Xeon), summing to 5.0 min.", "Together these used 10 vCPU-hours."]}}